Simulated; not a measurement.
{"formula": "Ba3CaLa2Te6", "space_group": "C2/m", "property": "relaxed structure and formation energy", "method": {"name": "r²SCAN+rVV10", "program": "dft"}, "notes": ["A learned potential took the relaxation's first steps, and DFT finished it. No distortion of lower symmetry was looked for, except any that an order of spins or orbitals brings, so the crystal may be unstable against one.", "The values with spin–orbit coupling rest on a further run, with no atom moved. All the others leave it out.", "The hull is built from a list of measured and predicted phases of these elements, in the same method. Most of those were relaxed by a learned potential and then loosely by DFT, which in a few left the potential's cell as it was.", "The states at the Fermi level are averaged over about 0.1 eV.", "A label such as Ba1 counts that element's sites, in the structure's order.", "The formation energy is relative to bcc Ba, fcc Ca, double hcp La and trigonal Te.", "Our list of phases has no other structure of this formula, so none was compared."], "structure": {"cell": {"a": 8.144, "b": 14.101, "c": 8.289, "beta": 109.11}, "sites": [["Ba", "2a", 0, 0, 0], ["Ba", "4g", 0, 0.3321, 0], ["Ca", "2d", 0, 0.5, 0.5], ["La", "4h", 0, 0.1663, 0.5], ["Te", "4i", 0.2469, 0, 0.7278], ["Te", "8j", 0.2401, 0.3354, 0.7269]], "relaxed_in": "r²SCAN+rVV10", "before_relaxation": {"source": "a calculated one from the Alexandria database", "space_group": "C2/m", "cell": {"a": 8.207, "b": 14.211, "c": 8.343, "beta": 109.16}, "sites": [["Ba", "2a", 0, 0, 0], ["Ba", "4g", 0, 0.3322, 0], ["Ca", "2d", 0, 0.5, 0.5], ["La", "4h", 0, 0.166, 0.5], ["Te", "4i", 0.2455, 0, 0.7263], ["Te", "8j", 0.2399, 0.3348, 0.725]]}}, "values": {"formation_energy_eV_per_atom": -1.959, "energy_above_hull_meV_per_atom": 33, "cohesive_energy_eV_per_atom": 4.66, "band_gap_eV": 0.0, "states_at_fermi_level_per_eV_per_atom": 0.4, "unenhanced_sommerfeld_coefficient_mJ_per_K2_per_mol_of_atoms": 0.93, "density_g_per_cm3": 5.52, "volume_Å3_per_atom": 37.47, "magnetic_order": "none", "formation_energy_with_spin_orbit_eV_per_atom": -1.953, "band_gap_with_spin_orbit_eV": 0.0, "states_at_fermi_level_with_spin_orbit_per_eV_per_atom": 0.4, "dimensions_of_bonding": 3, "is_polar": false, "nearest_neighbours_Å": {"Ca–Te": 3.22, "La–Te": 3.26, "Ba–Te": 3.44}, "neighbours": {"Ba1": "6 Te (4 at 3.44 and 2 at 3.48 Å) [BaTe₆ octahedron, angles 85 to 95°]", "Ba2": "6 Te (2 at 3.44, 2 at 3.45 and 2 at 3.47 Å) [BaTe₆ octahedron, angles 85 to 95°]", "Ca": "6 Te at 3.22 Å [CaTe₆ octahedron]", "La": "6 Te at 3.26 Å [LaTe₆ octahedron, angles 86 to 93°]", "Te1": "1 Ca at 3.22 Å, 2 La at 3.26 Å and 3 Ba (2 at 3.45 and 1 at 3.48 Å)", "Te2": "1 Ca at 3.22 Å, 2 La at 3.26 Å and 3 Ba (2 at 3.44 and 1 at 3.47 Å)"}, "lowest_mixture_of_other_formulas": [{"formula": "BaTe", "space_group": "Fm-3m", "share_of_atoms": 0.5, "formation_energy_eV_per_atom": -2.114, "structure_is_from": "the Materials Project"}, {"formula": "LaTe", "space_group": "Fm-3m", "share_of_atoms": 0.333, "formation_energy_eV_per_atom": -1.842, "structure_is_from": "the Materials Project"}, {"formula": "CaTe", "space_group": "Fm-3m", "share_of_atoms": 0.167, "formation_energy_eV_per_atom": -1.927, "structure_is_from": "the Materials Project"}], "energy_above_that_mixture_meV_per_atom": 33}, "notes_on_the_results": {"notes": ["Through its 6 Te, each Ba shares edges with 6 Ba, 2 Ca and 4 La, and corners with 2 Ca and 4 La. Through its 6 Te, Ca shares edges with 6 Ba and 6 La, and corners with 6 Ba. Through its 6 Te, La shares edges with 6 Ba, 3 Ca and 3 La, and corners with 6 Ba.", "No lower state came from starting with parallel or opposed spins."], "on_the_method": {"known_error": "On compounds with a large volume per atom in our tests, it missed measured formation enthalpies by 0.06 eV per atom and volumes by 1.7% on average. Its competing phases and elements may have used any of our builds. Put on one zero, their energies agreed within 0.13 meV per atom in nine of ten, but about one magnetic run in fifty ended in another state."}}, "run_times": {"relaxation_and_ground_state": ["The learned potential PET-MAD, first guess at the structure, which DFT may not use (12 atoms): 17 s on 4 vCPUs (AMD EPYC).", "r²SCAN+rVV10 single point (12 atoms, 3×3×3 k-mesh, spin-polarised): 27 s on 4 vCPUs (AMD EPYC).", "r²SCAN+rVV10 single point, 11 runs (light settings): from 9 s (12 atoms, 84 k-points) to 27 s (24 atoms, 48 k-points, spin-polarised) on 16 vCPUs (AMD EPYC), summing to 3.1 min.", "r²SCAN+rVV10 relaxation, 2 runs (12 atoms): 19 s (6×6×6 k-mesh, 2 steps) and 20 s (100 k-points, 5 steps) on 16 vCPUs (AMD EPYC).", "r²SCAN+rVV10 single point with band energies (12 atoms, 96 k-points, bands at 150 k-points): 26 s on 16 vCPUs (AMD EPYC).", "r²SCAN+rVV10 single point with density of states (12 atoms, 36 k-points, 288-point k-mesh for the density of states): 14 s on 16 vCPUs (AMD EPYC).", "r²SCAN+rVV10+SOC single point with density of states (12 atoms, 36 k-points, 288-point k-mesh for the density of states): 67 s on 16 vCPUs (AMD EPYC).", "Together these used 91 vCPU-minutes."]}}